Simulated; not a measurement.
{"formula": "MgPd4Au", "space_group": "Cmmm", "property": "Bader charges", "method": {"name": "r²SCAN, with Bader's analysis of the density", "program": "our DFT code", "known_error": "In our tests on over 100 crystals, our DFT code's and VASP's mean charges of an element differed by 0.01 e in the median, and by about 0.3 e at most, in perchlorates, where our DFT code's match a calculation with all the electrons."}, "notes": ["A Bader charge is not an oxidation state: in a salt it's usually smaller, and in an alloy it also counts how the atoms share the space.", "Our own script averages the atoms' charges, and gives any maximum of the density on a bond between two like atoms of a non-metal or metalloid to those atoms.", "Electrons between the atoms, as in an electride, count as an atom's unless the density has a maximum there.", "The values leave out spin–orbit coupling."], "structure": {"cell": {"a": 3.968, "b": 11.774, "c": 3.974}, "sites": [["Mg", "2a", 0, 0, 0], ["Pd", "4i", 0, 0.3331, 0], ["Pd", "4j", 0, 0.1677, 0.5], ["Au", "2c", 0.5, 0, 0.5]], "relaxed_in": "r²SCAN", "starting_structure": "a calculated one from the Alexandria database"}, "values": {"mean_charges_e": {"Mg": 1.63, "Pd": -0.24, "Au": -0.66}, "mean_basin_volumes_Å3": {"Mg": 5.3, "Pd": 16.8, "Au": 20.5}}, "ground_state": {"method": "r²SCAN", "program": "our DFT code", "energy_above_hull_meV_per_atom": 1, "magnetic_order": "none"}, "run_times": {"this_property": ["Our DFT code, r²SCAN single point with Bader charges (6 atoms, 972 k-points): 25 s on 4 vCPUs (AMD EPYC)."]}}